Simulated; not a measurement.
{"formula": "RbNaBiF6", "space_group": "P-31c", "property": "effective masses", "method": {"name": "r²SCAN without spin–orbit coupling or phonons, as the bare bands' conductivity masses, averaged over each edge's carriers at 300 K", "program": "The DFT code and BoltzTraP2 26.3.1"}, "notes": ["A carrier's mass is the harmonic mean over directions.", "The distance to the next band is the least at one k-point, among the states within 0.1 eV of the edge.", "The masses are averaged over magnetic domains.", "Spin–orbit coupling splits a degenerate valence top, and can make the holes' density-of-states mass lighter.", "The moments are held in their order, which a real crystal may have lost at 300 K. Another order, even of nearly the same energy, can halve or double a heavy mass.", "Values are capped at 50 mₑ. A heavier mass is only rough, and the interpolation's noise can make it far too light.", "The remaining notes are on the crystal's structure and ground state.", "r²SCAN can choose the wrong magnetic order, or give one to a crystal that really has none."], "caution": "Some of these results are doubtful; see the notes after them.", "structure": {"cell": {"a": 5.962, "c": 11.751}, "sites": [["Rb", "2b", 0, 0, 0], ["Na", "2c", "1/3", "2/3", 0.25], ["Bi", "2d", "2/3", "1/3", 0.25], ["F", "12i", 0.0208, 0.384, 0.6493]], "relaxed_in": "r²SCAN", "starting_structure": "a calculated one from the Alexandria database"}, "values": {"electron_mass_mₑ": 14, "electron_masses_by_direction_mₑ": {"in the ab plane": 12, "along c": 21}, "electron_density_of_states_mass_mₑ": 7.8, "effective_density_of_conduction_states_at_300_K_per_cm3": 5.5e+20, "distance_to_the_next_conduction_band_of_its_spin_eV": 0.0, "hole_mass_mₑ": 22, "hole_masses_by_direction_mₑ": {"in the ab plane": 16, "along c": "over 50"}, "hole_density_of_states_mass_mₑ": 18, "effective_density_of_valence_states_at_300_K_per_cm3": 1.9e+21, "distance_to_the_next_valence_band_of_its_spin_eV": 0.0}, "ground_state": {"method": "r²SCAN", "program": "dft", "energy_above_hull_meV_per_atom": 72, "magnetic_order": "antiferromagnetic"}, "notes_on_the_results": {"notes": ["Holes: 15.8 mₑ in the ab plane and 92 along c, with a harmonic mean of 21.9. Their density-of-states mass, with all bands and valleys, is 17.6 mₑ. Two bands of one spin meet at the edge, to within 5 meV.", "The gap of these bands, 0.62 eV, is well under HSE06's, 1.53, so their edges may be other states than the real ones, or have other shapes.", "The magnetic cell is twice as large as the crystal's primitive cell. That folds the bands, so the next band can be the same one, brought from another wavevector.", "The remaining notes are on the crystal's structure and ground state.", "Each spin is spread over several atoms or lies between them. The spin density's absolute value adds up to 1.11 μB per formula unit, and the moments within atomic spheres, without their signs, to 0.87. The state that counts as parallel spins has a net moment of 1.00 μB per formula unit.", "The ground state's band edges weren't searched for again with spin–orbit coupling, so its gap with that may be too wide.", "Where a spin is spread over several atoms, as here, the gap in r²SCAN was typically about half of HSE06's in our tests.", "By the formula's charges, its Bi has a partly filled s shell, so in the real crystal those ions may split into two valences, and have no moments. In our tests the lowest forms of BaBiO₃, SrBiO₃ and BiO₂ had two Bi sites and no moments."], "on_the_method": {"known_error": "We have no test on magnets or on bands as narrow as its electrons' and holes', whose masses depend strongly on the functional, and whose real carriers often hop as small polarons."}}, "run_times": {"this_property": ["r²SCAN single point with band energies, 4 runs (36 atoms, 96 k-points, spin-polarised): from 1.9 min (bands at 29 k-points) to 3.5 min (bands at 320 k-points) on 16 vCPUs (Intel Xeon), summing to 10 min.", "r²SCAN single point with band energies (36 atoms, 96 k-points, bands at 1 k-point, spin-polarised): 2.8 min on 4 vCPUs (Intel Xeon).", "BoltzTraP2, band interpolation and Boltzmann transport (36 atoms, 8 bands, 135 irreducible k-points): 4 s on 4 vCPUs (Intel Xeon).", "Together these used 3.0 vCPU-hours."]}}